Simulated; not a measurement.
{"formula": "Nb4VSi3", "space_group": "I4/mcm", "property": "surface energy and work function", "of": {"face": "(1 0 1)", "termination": "Nb, with Si at 0.34 Å beneath it as cut"}, "method": {"name": "r²SCAN on a slab", "program": "dft", "known_error": "In our r²SCAN tests on four faces of Fe and Ni, work functions were 0.25 to 1.0 eV too low, and Fe's mean surface energy matched measurement; other magnets' are untested."}, "notes": ["The slab was started in the crystal's magnetic order, and no other was tried at the face.", "The surface stress is rough: in our test on one face of a metal, it went from 0.8 to 1.9 N/m with the mesh and the thickness.", "The moments are sizes, for each element's outermost atoms, however deep those lie. Each is within a sphere whose radius is about 0.4 of its atom's shortest bond, so a change in that bond at the face changes the value by that alone.", "The cut breaks 25.3 Nb–Si (2.64 to 2.87 Å), 18.1 Nb–Nb (2.93 to 3.29 Å), 7.2 Nb–V (3.15 Å), 3.6 V–Si (2.53 Å), 1.8 Si–Si (2.47 Å) and 1.8 V–V (2.47 Å) bonds per nm², for the two new faces together.", "The slab is bare and stoichiometric. A learned potential (PET-OMat) chose its cut and starting positions, from which r²SCAN relaxed it. A reconstruction may have been missed, and no other thickness was tried."], "caution": "The crystal's structure or ground state is in some doubt; see the notes after the results.", "structure": {"cell": {"a": 9.955, "c": 4.945}, "sites": [["Nb", "16k", 0.0791, 0.2202, 0], ["V", "4b", 0, 0.5, 0.25], ["Si", "4a", 0, 0, 0.25], ["Si", "8h", 0.1567, 0.6567, 0]], "relaxed_in": "r²SCAN", "starting_structure": "a calculated one from the Alexandria database", "slab": {"atoms": 48, "thickness_A": 13.3, "surface_cell": {"a": 7.46, "b": 7.46, "gamma": 83.7}}}, "values": {"surface_energy_J_per_m2": 2.4, "work_function_eV": 4.02, "tensile_surface_stress_averaged_over_directions_N_per_m": 1.0, "outer_atoms_move_out_from_slab_middle_A": {"Nb": -0.31}, "moment_within_spheres_of_topmost_atoms_μB": {"V": 1.55}, "their_moment_within_spheres_in_the_crystal_μB": {"V": 0.4}}, "ground_state": {"method": "r²SCAN", "program": "dft", "energy_above_hull_meV_per_atom": 10, "magnetic_order": "antiferromagnetic", "kind_of_order_is_decided_in_this_method": false}, "notes_on_the_results": {"notes": ["The remaining notes are on the crystal's structure and ground state.", "The magnetic order is undecided, since the lowest states are too close to rank with confidence. Only some starts reach its moments, and DFT often gives such a metal moments that the real one lacks, so this one's may not be real."]}, "run_times": {"this_property": ["The learned potential PET-OMat, first guess at the structure, which DFT may not use (16 atoms): 8 s on 4 vCPUs (Intel Xeon).", "The learned potential PET-OMat, screening and relaxations of candidate slabs, 4 runs (at most 96 atoms): from 48 s (1 face) to 2.2 min (12 faces) on 16 vCPUs, summing to 4.8 min.", "r²SCAN relaxation in a fixed cell, 4 runs (spin-polarised, cell with vacuum): from 2.4 min (48 atoms, 25 k-points, 6 steps) to 13 min (48 atoms, 32 k-points, 5 steps) on 16 vCPUs, summing to 25 min.", "r²SCAN single point, 3 runs (spin-polarised): from 2.0 min (16 atoms, 924 k-points) to 6.8 min (48 atoms, 64 k-points, cell with vacuum) on 16 vCPUs, summing to 12 min.", "r²SCAN single point (16 atoms, 960 k-points, spin-polarised): 15 min on 4 vCPUs (Intel Xeon Platinum 8259CL).", "r²SCAN single point, 2 runs (spin-polarised, cell with vacuum): 10 s (48 atoms, 66 k-points) and 16 s (32 atoms, 121 k-points) on one H100 GPU.", "Together these used 12 vCPU-hours and 26 s of an H100.", "These runs were for 3 cuts of its faces together."]}}